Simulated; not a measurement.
{"formula": "La2Ir4Ge3As", "space_group": "P-4m2", "property": "Mössbauer parameters", "of": {"nucleus": "193Ir"}, "method": {"name": "r²SCAN", "program": "dft", "known_error": "These runs use's own PAW data, which differ from the ground state's."}, "notes": ["Spin–orbit coupling is left out, which can move the gradients at and beside Ir. In our tests it moved some heavy elements' by next to nothing, and Bi's in Bi₂Se₃ by over half."], "values": {"sites": {"Ir1": {"isomer_shift_mm_per_s": -0.54, "quadrupole_splitting_mm_per_s": 0.47, "Vzz_1e21_V_per_m2": 3.05, "asymmetry": 0, "Vzz_axis": "along c"}, "Ir2": {"isomer_shift_mm_per_s": -0.54, "quadrupole_splitting_mm_per_s": 0.45, "Vzz_1e21_V_per_m2": 2.94, "asymmetry": 0, "Vzz_axis": "along c"}, "Ir3": {"isomer_shift_mm_per_s": 0.51, "quadrupole_splitting_mm_per_s": 1.38, "Vzz_1e21_V_per_m2": 8.14, "asymmetry": 0.8, "Vzz_axis": "at right angles to c"}}, "mean_isomer_shift_mm_per_s": -0.01}, "structure": {"cell": {"a": 4.322, "c": 10.023}, "sites": [["La", "2g", 0, 0.5, 0.2575], ["Ir", "1a", 0, 0, 0], ["Ir", "1b", 0.5, 0.5, 0], ["Ir", "2g", 0, 0.5, 0.6216], ["Ge", "1c", 0.5, 0.5, 0.5], ["Ge", "2g", 0, 0.5, 0.87], ["As", "1d", 0, 0, 0.5]], "relaxed_in": "r²SCAN", "starting_structure": "a calculated one from the Alexandria database"}, "ground_state": {"method": "r²SCAN", "program": "dft", "energy_above_hull_meV_per_atom": 0, "magnetic_order": "none"}, "notes_on_the_results": {"notes": ["The parameters are for atoms at rest. Velocities are for the γ ray of 73 keV. The splitting has the sign of eQVzz, for the ground level's tabulated quadrupole moment Q of +751 mb (Stone, IAEA, INDC(NDS)-0833, 2021). A site's number counts its element's sites in the structure's order.", "By Löwdin's projections in the DFT code, Ir1's d orbitals hold 8.08 electrons, and dxy + dx²−y² − (dxz + dyz)/2 − dz² is −0.23, with z along the axis of Vzz; Ir2's d orbitals hold 8.07 electrons, and dxy + dx²−y² − (dxz + dyz)/2 − dz² is −0.22, with z along the axis of Vzz; Ir3's d orbitals hold 8.09 electrons, and dxy + dx²−y² − (dxz + dyz)/2 − dz² is +0.06, with z along the axis of Vzz. These counts move charge from anions to cations, so they compare only between sites with like neighbours, and to about 0.03 electron. A positive imbalance makes Vzz more positive, but uneven p orbitals, which aren't counted, often outweigh it.", "The isomer shift is against Ir metal, from the density at the nucleus by a straight line that is fitted to the measured shifts of 7 sites. So few sites make the known error itself unsure, and five of them are complex ions, which we calculated in salts of our own choice."]}, "run_times": {"this_property": ["r²SCAN single point with electric field gradients (10 atoms, 2,250 k-points): 4.0 min on 4 vCPUs (Intel Xeon).", "r²SCAN single point with electric field gradients on a coarser k-mesh as a check (10 atoms, 968 k-points): 37 s on 4 vCPUs (Intel Xeon).", "r²SCAN single point (10 atoms, 486 k-points): 45 s on 4 vCPUs (AMD EPYC).", "Together these used 22 vCPU-minutes."]}}